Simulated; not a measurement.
{"formula": "CoPdSe4", "space_group": "P2_1/c", "property": "Bader charges", "method": {"name": "r²SCAN, with Bader's analysis of the density", "program": "our DFT code", "known_error": "In our tests on over 100 crystals, our DFT code's and VASP's mean charges of an element differed by 0.01 e in the median, and by about 0.3 e at most, in perchlorates, where our DFT code's match a calculation with all the electrons."}, "notes": ["Sites are numbered by element in the order of the structure's list, and are given only where an element's atoms differ by 0.05 e or more.", "A Bader charge is not an oxidation state: in a salt it's usually smaller, and in an alloy it also counts how the atoms share the space.", "Our own script averages the atoms' charges, and gives any maximum of the density on a bond between two like atoms of a non-metal or metalloid to those atoms.", "Electrons between the atoms, as in an electride, count as an atom's unless the density has a maximum there.", "The remaining notes are on the crystal's structure and ground state.", "Without a U, r²SCAN can turn an insulating sulfide or selenide with moments into a metal, as r²SCAN did GaV₄S₈ in our tests, though most such metals had no gap in HSE06 either.", "r²SCAN can give a metal moments that are too large, or that the real one lacks, and can choose the wrong order."], "caution": "The crystal's structure or ground state is in some doubt; see the notes after the results.", "structure": {"cell": {"a": 6.012, "b": 6.114, "c": 6.131, "beta": 89.84}, "sites": [["Co", "2a", 0, 0, 0], ["Pd", "2d", 0.5, 0, 0.5], ["Se", "4e", 0.106, 0.1191, 0.6178], ["Se", "4e", 0.3757, 0.6088, 0.6075]], "relaxed_in": "r²SCAN", "starting_structure": "a calculated one, made by putting other elements into a structure from the Materials Project or the Crystallography Open Database and relaxing it with the learned potential PET-OMat"}, "values": {"mean_charges_e": {"Co": 0.61, "Pd": 0.24, "Se": -0.21}, "charges_of_unlike_sites_e": {"Se1": -0.25, "Se2": -0.17}, "mean_basin_volumes_Å3": {"Co": 11.6, "Pd": 16.6, "Se": 21.1}}, "ground_state": {"method": "r²SCAN", "program": "our DFT code", "energy_above_hull_meV_per_atom": 45, "magnetic_order": "ferromagnetic", "kind_of_order_is_decided_in_this_method": false}, "notes_on_the_results": {"notes": ["The remaining notes are on the crystal's structure and ground state.", "The magnetic order is undecided, since the lowest states are too close to rank with confidence."]}, "run_times": {"this_property": ["Our DFT code, r²SCAN single point with Bader charges (12 atoms, 392 k-points, spin-polarised): 99 s on 16 vCPUs (AMD EPYC)."]}}